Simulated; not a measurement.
{"formula": "Y3PdGa12", "space_group": "P4/mmm", "property": "Bader charges", "method": {"name": "r²SCAN, with Bader's analysis of the density", "program": "our DFT code", "known_error": "In our tests on over 100 crystals, our DFT code's and VASP's mean charges of an element differed by 0.01 e in the median, and by about 0.3 e at most, in perchlorates, where our DFT code's match a calculation with all the electrons."}, "notes": ["Sites are numbered by element in the order of the structure's list, and are given only where an element's atoms differ by 0.05 e or more.", "A Bader charge is not an oxidation state: in a salt it's usually smaller, and in an alloy it also counts how the atoms share the space.", "Our own script averages the atoms' charges, and gives any maximum of the density on a bond between two like atoms of a non-metal or metalloid to those atoms.", "Electrons between the atoms, as in an electride, count as an atom's unless the density has a maximum there."], "values": {"mean_charges_e": {"Y": 1.5, "Pd": -0.62, "Ga": -0.32}, "charges_of_unlike_sites_e": {"Ga1": -0.47, "Ga2": -0.08, "Ga3": -0.53, "Ga4": -0.48, "Ga5": -0.1}, "mean_basin_volumes_Å3": {"Y": 15.4, "Pd": 18.4, "Ga": 19.2}}, "structure": {"cell": {"a": 4.188, "c": 16.8}, "sites": [["Y", "1a", 0, 0, 0], ["Y", "2g", 0, 0, 0.2619], ["Pd", "1b", 0, 0, 0.5], ["Ga", "1c", 0.5, 0.5, 0], ["Ga", "1d", 0.5, 0.5, 0.5], ["Ga", "2h", 0.5, 0.5, 0.2427], ["Ga", "4i", 0, 0.5, 0.1296], ["Ga", "4i", 0, 0.5, 0.3945]], "relaxed_in": "r²SCAN", "starting_structure": "a calculated one from the Alexandria database"}, "ground_state": {"method": "r²SCAN", "program": "our DFT code", "energy_above_hull_meV_per_atom": 102, "magnetic_order": "none"}, "run_times": {"this_property": ["Our DFT code, r²SCAN single point with Bader charges (16 atoms, 288 k-points): 31 s on 4 vCPUs (AMD EPYC)."]}}